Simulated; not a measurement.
{"material": "amorphous SiO₂/largely crystalline HfO₂ with an oxide layer of Ti, at 3.6×10¹⁴ cations/cm²", "family": "thinner and thicker dipole layers between amorphous silica and largely crystalline hafnia", "design": {"dopant": "Ti", "codopant": null, "share": 50, "cations": 4}, "added_cations_1e14_per_cm2": {"Ti": 3.63}, "method": "Learned potentials made this structure. NEP89 quenched the two films, and PET-MAD relaxed them, and then, with every mass set to 25 u, melted the middle of the stack at 5000 K, held it at 3200 K for 4.5 ps, cooled it to 1400 K in 9 ps and then to 100 K, and relaxed it. r²SCAN at 500 eV (PAW, Γ point, dipole correction) then relaxed it for up to 12 steps, towards 0.12 eV/Å. Atoms tagged 0 stayed where the potentials put them, and those tagged 2 moved as one body. The undoped stacks' and crystalline oxides' values were calculated beforehand in the DFT code, with the same PAW files. A threshold shift is the vacuum step of a blank, which is the same stack with a layer of HfO₂, less this stack's. The blank's layer has as many cations as this one. What HSE06 adds to the blank is taken from a blank with eight. No cell was tested for whether bonds still join the silica to the hafnia.", "check_against_measurements": "At this dose the method failed its check. With La, Al and Y, mean shifts from the blank were 0.165 V off, where predicting no shift gives 0.166, though the three came out in the measured order. From the stack with no layer, which wasn't the check's zero, they were 0.05 V off. The measured values were interpolated or scaled from other doses, and the other elements and quantities are unchecked at this one. Measured with Ti alone, in other stacks: about +0.25 V for 1 nm of its oxide (Maeng et al., Applied Physics Letters 96, 082905, 2010).", "limits": "There is no silicon channel, gate metal or fixed charge, and the layer was put at the interface by hand. The potentials have no explicit long-range electrostatics. PET-MAD's energies favour large dipoles more than r²SCAN's do, so it probably exaggerates differences between layers. The slab's free faces can set its gap. The melt's height is fixed by an assumed volume for each oxide, which the added thickness mostly repeats.", "note": "This is one small glass. Its step scatters from glass to glass by 0.6 to 1.2 V, depending on the layer, so only the mean of many is a prediction. A state's shares are as the DFT code divides it among the atoms, and another division would give other shares.", "zero_of_the_shifts": "The blank only adds HfO₂ to HfO₂, which should shift nothing, yet its vacuum step lies 0.21 ± 0.05 V from that of the stack with no layer, for an unknown cause. So the zero of these shifts is unsure by about that much, and those from the blank were mostly more negative than the measured ones. This layer's mean shift is negative from the blank and positive from the stack with no layer, so the calculation doesn't show which way it moves a threshold.", "threshold_shift_of_all_cells_V": {"mean": -0.083, "standard_error": 0.065, "cells": 126, "mean_from_the_stack_with_no_layer": 0.122}, "r2SCAN": {"vacuum_step_hafnia_less_silica_eV": -1.669, "slab_gap_eV": 3.169, "highest_filled_state_shares": {"O": 0.94, "Si": 0.01, "Hf": 0.04, "Ti": 0.0}, "lowest_empty_state_shares": {"O": 0.18, "Si": 0.0, "Hf": 0.03, "Ti": 0.79}, "threshold_shift_V": 0.67, "largest_force_left_eV_per_angstrom": 0.078, "dopants": {"Ti": {"effective_coordination_number": 4.22, "oxygen_bond_angstrom": 1.858, "share_of_its_oxygens_on_Si": 0.44, "share_of_its_oxygens_on_Hf": 0.62}}, "Si_O_Si_bridges": 43, "oxygens_on_one_Si": 10, "O_O_bonds": 0}, "structure_from_the_learned_potentials": {"cell_angstrom": [10.5, 10.5, 28.0], "elements": "O O Si O O O O Si Si O O Si O O O Si O O Si Si Si O O Si O O O Si O O Si Si O O O O O Si Si O O O Si Si O O Si O O Si O O O O O O O O O Si O Si Si O O O O Si Si O O Si O Hf O Hf O Hf Hf O O Hf Hf O O O O Hf O O O O O O O Hf O Hf O Hf O Hf O O Hf O O Hf O O O Hf O Hf O O O O O Hf O O O Hf O O O O Hf Hf O Hf Hf Hf O O O Hf O O O O O Hf O O Ti O Ti Ti O O O O Ti O", "tags": "011101000101001110010010000011001100010010101110111010100001101011110111112211121121222211222112111112122111222222221111121112121221121222211222111111111111", "positions_angstrom": [[2.293, 9.936, 7.4], [7.885, 0.513, 10.144], [3.821, 7.478, 10.969], [3.179, 5.971, 10.832], [10.026, 10.475, 7.605], [9.004, 5.034, 11.103], [7.614, 9.796, 6.296], [3.198, 8.731, 6.806], [0.568, 2.601, 8.873], [4.242, 8.451, 12.254], [9.346, 1.275, 5.508], [4.386, 10.098, 12.038], [1.461, 1.271, 8.881], [9.196, 4.045, 5.64], [1.15, 3.148, 13.028], [6.497, 6.58, 9.911], [7.97, 7.249, 10.171], [6.15, 9.936, 8.452], [1.002, 10.329, 8.299], [7.576, 4.355, 11.476], [3.392, 6.002, 7.682], [3.493, 7.612, 7.958], [7.58, 4.088, 13.034], [0.441, 7.893, 6.005], [5.853, 1.203, 6.49], [0.282, 7.858, 7.647], [1.754, 5.787, 7.748], [6.083, 5.442, 6.947], [5.246, 7.526, 10.211], [5.403, 0.095, 10.869], [0.398, 6.431, 8.457], [9.341, 2.633, 6.429], [6.39, 5.309, 10.932], [3.263, 3.602, 11.45], [2.081, 8.043, 5.733], [0.166, 2.857, 7.331], [4.703, 9.292, 6.324], [2.948, 4.494, 10.097], [6.062, 10.117, 6.835], [10.09, 9.16, 5.424], [0.362, 6.035, 14.249], [6.029, 2.026, 8.951], [9.534, 6.947, 14.023], [9.2, 10.286, 6.2], [0.72, 9.721, 9.823], [1.524, 3.824, 9.541], [1.745, 9.514, 11.076], [9.614, 5.577, 7.861], [1.02, 9.236, 12.507], [2.719, 3.628, 13.01], [9.784, 2.398, 9.786], [6.267, 6.156, 8.39], [8.305, 6.025, 14.555], [4.55, 5.86, 6.48], [2.906, 0.109, 11.516], [10.116, 6.56, 5.493], [7.469, 5.895, 6.174], [5.995, 3.833, 6.951], [8.076, 2.392, 7.408], [6.33, 0.538, 9.639], [7.998, 7.334, 16.952], [9.087, 5.544, 6.285], [8.641, 1.811, 10.735], [3.85, 4.76, 8.651], [9.398, 7.267, 12.424], [6.223, 1.771, 18.576], [1.738, 4.872, 16.624], [9.273, 6.618, 10.936], [6.465, 2.39, 7.433], [7.476, 2.925, 10.797], [0.136, 6.701, 10.028], [7.903, 4.426, 14.572], [6.327, 4.542, 18.876], [8.029, 0.664, 18.416], [4.588, 0.421, 20.567], [8.08, 1.683, 22.145], [0.947, 9.818, 16.787], [1.096, 5.913, 18.432], [1.035, 9.566, 14.457], [6.326, 2.834, 22.574], [2.883, 1.848, 18.634], [6.319, 8.486, 17.343], [9.826, 4.268, 21.043], [9.846, 9.754, 18.864], [4.587, 5.671, 20.561], [9.833, 0.392, 22.52], [1.077, 0.426, 20.562], [4.582, 6.93, 22.143], [1.164, 2.378, 16.961], [0.06, 0.829, 14.479], [9.836, 8.084, 22.572], [8.083, 8.399, 20.759], [4.585, 8.398, 20.754], [6.283, 9.761, 18.924], [8.149, 4.57, 17.075], [4.581, 1.683, 22.146], [8.03, 2.067, 16.911], [4.575, 5.907, 18.446], [7.995, 9.782, 16.972], [6.324, 3.342, 17.159], [2.414, 7.896, 15.049], [1.078, 1.683, 22.144], [4.626, 7.281, 16.875], [1.077, 3.15, 20.753], [1.079, 6.934, 22.139], [6.553, 3.93, 15.267], [2.74, 4.47, 18.916], [9.705, 3.179, 17.141], [6.337, 0.392, 22.517], [4.58, 3.145, 20.751], [2.83, 5.641, 22.505], [9.833, 9.52, 21.046], [8.076, 5.676, 20.562], [2.829, 4.264, 21.04], [8.078, 3.149, 20.755], [1.072, 5.674, 20.559], [4.926, 0.224, 13.437], [10.035, 4.464, 18.762], [6.294, 7.06, 18.784], [9.739, 8.476, 17.226], [2.846, 7.054, 18.637], [2.83, 8.081, 22.571], [2.818, 5.056, 13.836], [4.557, 0.641, 18.379], [9.823, 1.74, 18.598], [6.331, 5.641, 22.519], [0.99, 7.284, 16.934], [6.33, 8.082, 22.576], [2.88, 8.45, 17.101], [6.336, 9.516, 21.048], [8.088, 0.425, 20.564], [1.086, 0.696, 18.349], [8.064, 5.963, 18.477], [6.329, 4.268, 21.045], [3.561, 2.583, 13.921], [9.828, 2.835, 22.572], [2.83, 0.392, 22.513], [8.082, 6.931, 22.147], [2.829, 2.832, 22.571], [2.67, 0.126, 14.963], [9.809, 7.035, 18.721], [1.082, 8.4, 20.749], [9.827, 5.642, 22.515], [2.833, 9.516, 21.046], [2.788, 9.791, 18.77], [4.649, 9.78, 16.86], [1.92, 6.064, 15.079], [4.455, 1.956, 16.593], [4.082, 1.117, 14.812], [2.867, 3.311, 17.397], [2.577, 8.302, 10.392], [9.831, 8.319, 14.899], [9.243, 1.632, 12.223], [4.458, 4.393, 17.096], [10.17, 2.3, 13.622], [9.288, 3.49, 14.913]]}, "structure_after_r2SCAN": {"cell_angstrom": [10.5, 10.5, 28.0], "elements": "O O Si O O O O Si Si O O Si O O O Si O O Si Si Si O O Si O O O Si O O Si Si O O O O O Si Si O O O Si Si O O Si O O Si O O O O O O O O O Si O Si Si O O O O Si Si O O Si O Hf O Hf O Hf Hf O O Hf Hf O O O O Hf O O O O O O O Hf O Hf O Hf O Hf O O Hf O O Hf O O O Hf O Hf O O O O O Hf O O O Hf O O O O Hf Hf O Hf Hf Hf O O O Hf O O O O O Hf O O Ti O Ti Ti O O O O Ti O", "tags": "011101000101001110010010000011001100010010101110111010100001101011110111112211121121222211222112111112122111222222221111121112121221121222211222111111111111", "positions_angstrom": [[2.293, 9.936, 7.4], [7.856, 0.475, 10.105], [3.792, 7.43, 10.938], [3.14, 5.931, 10.833], [10.026, 10.475, 7.605], [8.992, 5.012, 10.986], [7.614, 9.796, 6.296], [3.198, 8.731, 6.806], [0.568, 2.601, 8.873], [4.2, 8.378, 12.236], [9.346, 1.275, 5.508], [4.363, 10.014, 11.99], [1.461, 1.271, 8.881], [9.196, 4.045, 5.64], [1.138, 2.95, 12.915], [6.482, 6.571, 9.905], [7.946, 7.26, 10.111], [6.15, 9.936, 8.452], [1.002, 10.329, 8.299], [7.584, 4.321, 11.4], [3.392, 6.002, 7.682], [3.493, 7.612, 7.958], [7.648, 3.961, 12.934], [0.441, 7.893, 6.005], [5.853, 1.203, 6.49], [0.282, 7.858, 7.647], [1.754, 5.787, 7.748], [6.083, 5.442, 6.947], [5.218, 7.497, 10.194], [5.355, 0.067, 10.834], [0.398, 6.431, 8.457], [9.341, 2.633, 6.429], [6.391, 5.303, 10.93], [3.274, 3.526, 11.367], [2.081, 8.043, 5.733], [0.166, 2.857, 7.331], [4.703, 9.292, 6.324], [2.936, 4.473, 10.065], [6.062, 10.117, 6.835], [10.09, 9.16, 5.424], [0.24, 5.835, 14.041], [6.029, 2.026, 8.951], [9.418, 6.776, 13.915], [9.2, 10.286, 6.2], [0.706, 9.7, 9.794], [1.5, 3.836, 9.523], [1.722, 9.451, 11.03], [9.614, 5.577, 7.861], [0.947, 9.108, 12.408], [2.682, 3.49, 12.899], [9.793, 2.364, 9.781], [6.267, 6.156, 8.39], [8.21, 5.856, 14.48], [4.55, 5.86, 6.48], [2.871, 0.036, 11.525], [10.116, 6.56, 5.493], [7.469, 5.895, 6.174], [5.995, 3.833, 6.951], [8.076, 2.392, 7.408], [6.301, 0.534, 9.626], [7.871, 7.077, 16.766], [9.087, 5.544, 6.285], [8.616, 1.772, 10.671], [3.85, 4.76, 8.651], [9.265, 7.214, 12.364], [6.101, 1.488, 18.378], [1.58, 4.597, 16.419], [9.234, 6.602, 10.865], [6.465, 2.39, 7.433], [7.48, 2.909, 10.692], [0.13, 6.715, 10.022], [7.842, 4.244, 14.507], [6.208, 4.258, 18.633], [7.899, 0.383, 18.192], [4.452, 0.115, 20.335], [7.944, 1.377, 21.914], [0.865, 9.555, 16.606], [0.958, 5.627, 18.208], [0.925, 9.421, 14.348], [6.19, 2.528, 22.342], [2.766, 1.572, 18.414], [6.181, 8.208, 17.109], [9.69, 3.962, 20.811], [9.716, 9.473, 18.644], [4.452, 5.364, 20.329], [9.697, 0.086, 22.288], [0.941, 0.12, 20.33], [4.446, 6.624, 21.911], [1.034, 2.104, 16.774], [-0.084, 0.661, 14.418], [9.7, 7.777, 22.34], [7.948, 8.093, 20.527], [4.449, 8.091, 20.522], [6.149, 9.468, 18.694], [8.034, 4.335, 16.803], [4.445, 1.377, 21.914], [7.9, 1.811, 16.715], [4.443, 5.632, 18.221], [7.862, 9.519, 16.748], [6.184, 3.051, 16.936], [2.282, 7.716, 14.88], [0.942, 1.377, 21.912], [4.481, 7.0, 16.662], [0.941, 2.844, 20.521], [0.944, 6.628, 21.907], [6.449, 3.655, 15.056], [2.598, 4.18, 18.696], [9.586, 2.904, 16.953], [6.201, 0.086, 22.285], [4.444, 2.838, 20.519], [2.694, 5.335, 22.273], [9.697, 9.214, 20.814], [7.94, 5.37, 20.33], [2.693, 3.958, 20.808], [7.942, 2.843, 20.523], [0.936, 5.368, 20.327], [4.955, 0.087, 13.39], [9.876, 4.182, 18.557], [6.152, 6.778, 18.551], [9.606, 8.202, 17.025], [2.704, 6.764, 18.429], [2.694, 7.775, 22.339], [2.732, 4.916, 13.716], [4.438, 0.359, 18.18], [9.692, 1.45, 18.393], [6.195, 5.335, 22.287], [0.869, 6.994, 16.708], [6.194, 7.776, 22.344], [2.761, 8.185, 16.923], [6.2, 9.21, 20.816], [7.952, 0.119, 20.332], [0.961, 0.431, 18.154], [7.933, 5.685, 18.251], [6.193, 3.962, 20.813], [3.551, 2.468, 13.803], [9.692, 2.528, 22.34], [2.694, 0.085, 22.281], [7.946, 6.624, 21.915], [2.693, 2.526, 22.339], [2.564, -0.005, 14.749], [9.688, 6.745, 18.497], [0.947, 8.094, 20.517], [9.691, 5.336, 22.283], [2.698, 9.21, 20.814], [2.665, 9.513, 18.58], [4.497, 9.508, 16.656], [1.772, 5.892, 14.927], [4.38, 1.701, 16.426], [4.002, 0.964, 14.663], [2.729, 3.048, 17.186], [2.58, 8.272, 10.324], [9.727, 8.127, 14.803], [9.181, 1.519, 12.16], [4.312, 4.128, 16.875], [10.133, 2.146, 13.533], [9.244, 3.311, 14.811]]}, "run_times": ["melt and quench of 2 cells with the learned potential PET-MAD, 64 runs (156 atoms): 2,020 to 5,730 s each on 4 vCPUs (AMD EPYC, Intel Xeon).", "r²SCAN relaxation, 128 runs (156 atoms): 102 to 724 s each on 16 vCPUs (AMD EPYC, Intel Xeon).", "HSE06 single point, 4 runs (156 atoms): 364 to 575 s each on 16 vCPUs (AMD EPYC)."]}